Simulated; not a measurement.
{"formula": "Co2SnTa4Se12", "space_group": "C2/m", "property": "electric field gradients and quadrupole couplings", "method": {"name": "r²SCAN+rVV10", "program": "dft", "known_error": "In our tests on 74 crystals, 83 quadrupole couplings of various elements lay typically 10% from the measured ones, and within 25% four times in five, though small ones can be far off."}, "notes": ["The gradients are for atoms at rest. Vzz is the tensor's principal value of largest size. A coupling is the size of eQVzz/h, for the isotope's tabulated quadrupole moment Q (Stone, IAEA, INDC(NDS)-0833, 2021). A site's number counts its element's sites in the structure's order.", "Spin–orbit coupling is left out, which can move the gradients at and beside Sn and Ta. In our tests it moved some heavy elements' by next to nothing, and Bi's in Bi₂Se₃ by over half."], "caution": "Some of these results are doubtful; see the notes after them.", "values": {"sites": {"Co": {"Vzz_1e21_V_per_m2": -4.77, "asymmetry": 0.5, "Vzz_axis": "at 22° to its shortest bond (to Se)", "isotope": "59Co", "quadrupole_coupling_size_MHz": 48.5, "highest_NQR_line_MHz": 10.1}, "Sn": {"Vzz_1e21_V_per_m2": -5.2, "asymmetry": 0.35}, "Ta1": {"Vzz_1e21_V_per_m2": -12.6, "asymmetry": 0.68, "isotope": "181Ta", "quadrupole_coupling_size_MHz": 965, "highest_NQR_line_MHz": 197}, "Ta2": {"Vzz_1e21_V_per_m2": 19.6, "asymmetry": 0.95, "isotope": "181Ta", "quadrupole_coupling_size_MHz": 1499, "highest_NQR_line_MHz": 290}, "Se1": {"Vzz_1e21_V_per_m2": 11.7, "asymmetry": 0.41}, "Se2": {"Vzz_1e21_V_per_m2": -6.41, "asymmetry": 0.69}, "Se3": {"Vzz_1e21_V_per_m2": -20.6, "asymmetry": 0.24}, "Se4": {"Vzz_1e21_V_per_m2": -11.6, "asymmetry": 0.99}, "Se5": {"Vzz_1e21_V_per_m2": 14.7, "asymmetry": 0.47}, "Se6": {"Vzz_1e21_V_per_m2": 8.91, "asymmetry": 0.92}}}, "structure": {"cell": {"a": 13.168, "b": 3.383, "c": 19.933, "beta": 106.99}, "sites": [["Co", "4i", 0.2386, 0, 0.292], ["Sn", "2a", 0, 0, 0], ["Ta", "4i", 0.2525, 0, 0.5903], ["Ta", "4i", 0.3596, 0, 0.8328], ["Se", "4i", 0.0163, 0, 0.8632], ["Se", "4i", 0.1325, 0, 0.4545], ["Se", "4i", 0.1738, 0, 0.7529], ["Se", "4i", 0.2106, 0, 0.0917], ["Se", "4i", 0.3827, 0, 0.3959], ["Se", "4i", 0.391, 0, 0.7081]], "relaxed_in": "r²SCAN+rVV10", "starting_structure": "a calculated one from the Open Quantum Materials Database"}, "ground_state": {"method": "r²SCAN+rVV10", "program": "dft", "energy_above_hull_meV_per_atom": 25, "magnetic_order": "none"}, "notes_on_the_results": {"notes": ["By Löwdin's projections, Co's d orbitals hold 7.90 electrons, and dxy + dx²−y² − (dxz + dyz)/2 − dz² is −0.19, with z along the axis of Vzz. These counts move charge from anions to cations, so they compare only between sites with like neighbours, and to about 0.03 electron. A positive imbalance makes Vzz more positive, but uneven p orbitals, which aren't counted, often outweigh it.", "At Sn, Ta1, Ta2, Se1, Se2, Se3, Se4, Se5 and Se6, a coarser mesh of k-points may change the gradient by up to a quarter, or by 0.04 × 10²¹ V/m² where it is small.", "Where the asymmetry is near 1, Vzz's sign and axis say little.", "The remaining notes are on the crystal's structure and ground state.", "The ground state's bands, in r²SCAN+rVV10, touch or overlap only slightly, and that functional can close a real gap."]}, "run_times": {"this_property": ["r²SCAN+rVV10 single point with electric field gradients, 2 runs (19 atoms): 41 s (216 k-points) and 68 s (480 k-points) on 16 vCPUs (Intel Xeon).", "r²SCAN+rVV10 single point (19 atoms, 216 k-points): 29 s on 16 vCPUs (AMD EPYC).", "Together these used 37 vCPU-minutes."]}}